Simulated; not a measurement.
{"formula": "CeSbO4Cl", "space_group": "C2/m", "property": "spin–orbit splittings at the band edges", "method": {"name": "r²SCAN with spin–orbit coupling", "program": "dft", "known_error": "In our tests on 11 semiconductors with no atom heavier than tellurium, r²SCAN's split-off energies were typically 5% under the measured ones (in Carrier and Wei, arXiv:cond-mat/0403409), while its gaps are usually too narrow, and its spin splittings have had only one test against measurement (Sakano et al., arXiv:1205.3005)."}, "notes": ["The bands, and so the gap, were made self-consistent with spin–orbit coupling, with no atom moved.", "The crystal has an inversion, which with time reversal keeps every level twofold, so no band's spins are split.", "Coordinates of k are in the reciprocal axes of the conventional cell.", "The remaining notes are on the crystal's structure and ground state.", "The gap in r²SCAN is typically 20 to 30% too narrow, by our tests.", "With spin–orbit coupling a gap in r²SCAN is usually too narrow, so it needn't be nearer the real one than the gap without."], "values": {"r²SCAN_gap_without_the_coupling_eV": 1.69, "r²SCAN_gap_with_the_coupling_eV": 1.57, "valence_top_at": "near k = (0, 0.33, 0.5)", "conduction_bottom_at": "Γ", "valence_spin_splitting_meV": 0, "valence_spin_splitting_coefficient_α_eV_Å": 0, "conduction_spin_splitting_meV": 0, "conduction_spin_splitting_coefficient_α_eV_Å": 0}, "structure": {"cell": {"a": 9.74, "b": 7.388, "c": 8.235, "beta": 123.79}, "sites": [["Ce", "4i", 0.2122, 0, 0.2459], ["Sb", "4i", 0.1418, 0, 0.7239], ["O", "4i", 0.0847, 0, 0.9167], ["O", "4i", 0.1007, 0, 0.4521], ["O", "8j", 0.2423, 0.28, 0.212], ["Cl", "4i", 0.4677, 0, 0.6697]], "relaxed_in": "r²SCAN", "starting_structure": "a calculated one from the Alexandria database"}, "ground_state": {"method": "r²SCAN", "program": "dft", "energy_above_hull_meV_per_atom": 87, "magnetic_order": "none"}, "notes_on_the_results": {"notes": ["Without the coupling, neither edge is a threefold level that lies clear of the other bands, so no split-off energy is given."]}, "run_times": {"this_property": ["r²SCAN+SOC single point with band energies (14 atoms, 36 k-points, with a search for the band edges over many further k-points): 21 s on 16 vCPUs (Intel Xeon)."]}}